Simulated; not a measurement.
{"formula": "Ba3Pd2As4", "space_group": "C2/m", "property": "optical response and colour of a metal", "method": {"name": "r²SCAN+rVV10", "program": "dft", "known_error": "In our tests on 21 metals, its reflectance near 633 nm missed the measured one by 4 percentage points in the median, but by 19 to 28 in copper, TiN and AuAl₂, and in an earlier test by 38 in VN."}, "notes": ["The spectrum is that of independent particles, without local fields or spin–orbit coupling. The free electrons' damping isn't calculated, but taken as 0.1 eV. The transitions between bands are smeared by 0.1 eV, and their lifetimes, which would smooth peaks and dips, are left out.", "A reflectance is a flat surface's at normal incidence, and the colour is that of its mirror reflection in daylight. They and ε are means over polarisations. The film is free-standing and has that mean ε, and the sunlight is AM1.5G. The sphere is far smaller than the wavelength, and a value for a range is a mean over photon energy.", "The lowest plasmon is taken as the first energy at which ε₁ rises through zero with an ε₂ under 2, or under 5 if that zero is sharp. The strongest peak of energy loss can lie far higher. Over 8 eV ε₁ often grazes zero, so the plasmon can be many eV wide, and another zero could have counted. Its energy hasn't been tested against measurement."], "structure": {"cell": {"a": 12.034, "b": 4.448, "c": 8.836, "beta": 96.34}, "sites": [["Ba", "2a", 0, 0, 0], ["Ba", "4i", 0.3363, 0, 0.3347], ["Pd", "4i", 0.3873, 0, 0.7187], ["As", "4i", 0.0546, 0, 0.3846], ["As", "4i", 0.2831, 0, 0.9422]], "relaxed_in": "r²SCAN+rVV10", "starting_structure": "a calculated one from the Alexandria database"}, "values": {"unscreened_plasma_energy_of_free_electrons_eV": 2.41, "least_unscreened_plasma_energy_over_polarisations_eV": 1.24, "polarisation_of_plasmon_and_onset": "in the direction in which the crystal conducts best", "lowest_plasmon_eV": 11.9, "interband_onset_eV": null, "reflectance_percent": {"450 nm": 39, "550 nm": 41, "633 nm": 41, "650 nm": 41}, "permittivity_at_633_nm": {"ε1": 8.1, "ε2": 13}, "interband_ε2": {"0.5 eV": 9.8, "0.75 eV": 5.8, "1 eV": 8.7, "1.25 eV": 8.3, "1.5 eV": 13, "2 eV": 14, "3 eV": 8.9, "5 eV": 6.4}, "colour_CIELAB": {"L*": 70, "a*": 1, "b*": 2, "C*": 2}, "sunlight_absorbed_by_an_opaque_piece_percent": 60, "daylight_through_a_10_nm_film_percent": 34, "width_of_hyperbolic_range_eV": 0.09, "absorption_of_a_small_sphere_in_water_um2_per_um3": {"400 to 700 nm": 14, "700 to 1350 nm": 4.6}, "mean_interband_ε2_from_800_to_2500_nm": 8.5}, "ground_state": {"method": "r²SCAN+rVV10", "program": "dft", "energy_above_hull_meV_per_atom": 0, "magnetic_order": "none"}, "notes_on_the_results": {"notes": ["The free electrons' plasma energy is 2.41 eV (3.1 along b, 2.5 at 42° from c and 1.2 at 48° from a). The plasmon is given for light polarised in the direction in which the crystal conducts best. That polarisation's ε₁ first rises through zero at 0.81 eV, but with an ε₂ of 9.1 that is too damped to count as a plasmon. The lowest zero that is sharp, or has little loss, is the plasmon at 11.90 eV.", "Up to 8 eV, the mean ε₂ of the transitions between bands has a local peak of 14 at 2.0 eV. For light polarised in the direction in which the crystal conducts best, the ε₂ of the transitions between bands is already over 1 at 0.3 eV, the lowest energy that is looked at, so no onset is given. A clear window, in which it stays under 1 just above the plasmon, is looked for only where the plasmon lies under 5 eV.", "At 633 nm, by axis, ε is 3.6 + 14i along b, 9.0 + 7.8i nearly perpendicular to the bc plane and 12 + 19i at 8° from c. Depending on the polarisation, the reflectance runs from 30 to 50%, a contrast of 20 points.", "The absorption of a small sphere of it in water has no strong, clear peak between 0.5 and 5 eV, but rises to 50 μm² per μm³ by 5 eV. The sphere's plasmon needs ε₁ near −3.5 and a small ε₂.", "From 0.48 eV to 0.57 eV the crystal is hyperbolic: ε₁ is negative for one polarisation and positive for another, and in both larger in size than ε₂. The loss matters least at 0.50 eV, where ε is −30 + 24i along b and 4.7 + 3.7i at 37° from c. Its lower end is set by the positive ε₁, and just beyond it ε is 3.8 + 4.0i at 37° from c. Its upper end is set by the negative ε₁, and just beyond it ε is −19 + 19i along b."]}, "run_times": {"this_property": ["r²SCAN+rVV10 single point with independent-particle optics (9 atoms, 240 k-points, 90 empty bands, k·p interpolation between the k-points): 28 min on 16 vCPUs (AMD EPYC)."]}}